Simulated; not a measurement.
{"formula": "Ca2TaWO6", "space_group": "P2_1/c", "property": "orbital make-up of the electronic states", "method": {"name": "r²SCAN+U (U = 3 eV on W), with Löwdin's projections of the states", "program": "our DFT code", "known_error": "In our tests on eleven compounds of Cr to Ni, VASP's U, which acts on other orbitals than our DFT code's, gave the d states 1 to 9 points more of the valence edge, in one made the lowest empty state another band's, and moved the d states' centre up by up to 0.4 eV and the anion's p down by up to 0.6 in the five where those were compared, while another choice of orbitals often changes a share by 10 to 60% of itself."}, "notes": ["Our DFT code projects the states on free atoms' orbitals, made orthogonal by Löwdin's method, and our own script averages over energy, so counts and shares are approximate.", "A shell's centre is the mean energy of the middle 80% of its filled states, over all its element's atoms, and its marks are the means around their 10% and 90% points. Its count includes its share of the bonds, so a formally empty shell has one too.", "What a shell has below the lowest energy that is counted, as in the 2s bands of N, O and F, is left out, so its count can be short.", "Energies are from the valence-band top, and states are counted down to −12 eV. A shell may have gaps between its marks, so its centre is a mean and needn't be a level. Weight in a distant band can pull a mark far out, and the centre too.", "The U lowers the filled states of the shell that it acts on and raises the empty ones, so these figures depend on its size.", "The shares of the highest filled and the lowest empty state are means over any states that are degenerate with them. Those within 0.3 eV can differ, since a flatter band nearby can outweigh that state.", "The rest of the states lies in shells that aren't named, such as most elements' outer s, or in no orbital, as between the atoms. Most metals' empty p shells aren't projected on, so their neighbours' counts and shares take in part of that weight.", "The empty d shell of Ca is projected on for the shares, and not for the counts.", "The d shell of Ca is wide enough to take in part of the neighbours' states, so its weight in the filled states can be too high.", "These states are calculated without spin–orbit coupling, which would split Ta 5d and W 5d.", "The remaining notes are on the crystal's structure and ground state.", "A non-collinear magnetic order, of which none was calculated, may be lower.", "The gap in r²SCAN+U may be too narrow, but a U on Mo or W can also open a gap in a crystal that is really a metal.", "The magnetic orders were compared without spin–orbit coupling, which is strong on W, and can change which is lowest.", "r²SCAN+U can choose the wrong magnetic order, or give one to a crystal that really has none."], "caution": "The crystal's structure or ground state is in some doubt; see the notes after the results.", "structure": {"cell": {"a": 5.483, "b": 5.69, "c": 9.558, "beta": 124.64}, "sites": [["Ca", "4e", 0.266, 0.0522, 0.7528], ["Ta", "2a", 0, 0, 0], ["W", "2d", 0.5, 0, 0.5], ["O", "4e", 0.1418, 0.0389, 0.2418], ["O", "4e", 0.2481, 0.7132, 0.0568], ["O", "4e", 0.3393, 0.1934, 0.0464]], "relaxed_in": "r²SCAN+U (U = 3 eV on W)", "starting_structure": "a calculated one from the Alexandria database"}, "values": {"filled_shells": {"Ta 5d": {"electrons_per_atom": 2.4, "centre_eV": -5.78, "lower_mark_eV": -6.9, "upper_mark_eV": -3.1}, "W 5d": {"electrons_per_atom": 4.0, "centre_eV": -3.04, "lower_mark_eV": -6.6, "upper_mark_eV": -0.1}, "O 2p": {"electrons_per_atom": 5.1, "centre_eV": -4.43, "lower_mark_eV": -6.5, "upper_mark_eV": -2.8}}, "shares_within_0.3_eV_of_the_valence_band_top_percent": {"W 5d": 59, "O 2p": 34, "Ta 5d": 3, "Ca 3d": 2, "the rest": 2}, "shares_within_0.3_eV_of_the_conduction_band_bottom_percent": {"Ta 5d": 56, "W 5d": 20, "O 2p": 14, "Ca 3d": 7, "the rest": 4}, "shares_of_the_highest_filled_state_percent": {"W 5d": 60, "O 2p": 36, "Ca 3d": 2, "the rest": 2}, "shares_of_the_lowest_empty_state_percent": {"Ta 5d": 53, "W 5d": 25, "O 2p": 13, "Ca 3d": 6, "the rest": 3}}, "ground_state": {"method": "r²SCAN+U", "program": "our DFT code", "energy_above_hull_meV_per_atom": 65, "magnetic_order": "antiferromagnetic"}, "notes_on_the_results": {"notes": ["The remaining notes are on the crystal's structure and ground state.", "The lowest calculated mixture of competing phases rests on the fitted energy of W, with which that metal's compounds are usually off by 0.1 eV for each of its atoms, and seldom by over 0.3. Alloys and other metal-rich compounds of W are left out in r²SCAN+U, and one of them might lower the mixture.", "In rougher runs, whose k-points may differ, another magnetic order lies only 1.1 meV per W above the one that is given, and has a gap in r²SCAN+U that is about 0.3 eV narrower.", "The ground state's band edges weren't searched for again with spin–orbit coupling, so its gap with that may be too wide."]}, "run_times": {"this_property": ["Our DFT code, r²SCAN+U single point with density of states, 2 runs (40 atoms, 60 k-points, 350-point k-mesh for the density of states, spin-polarised): 7.0 to 7.9 min each on 16 vCPUs (AMD EPYC).", "Of these, the runs added for the analysis of the shells (methods run: r²SCAN+U) used 2.1 vCPU-hours.", "Of these, the runs added for the analysis of the band edges (methods run: r²SCAN+U) used 1.9 vCPU-hours.", "A calculation may also rest on runs that weren't added for it."]}}